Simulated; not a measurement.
{"formula": "Ni2RhS4", "space_group": "Imma", "property": "orbital make-up of the electronic states", "method": {"name": "r²SCAN, with Löwdin's projections of the states", "program": "our DFT code", "known_error": "In our tests on 61 crystals, our DFT code and VASP agreed within 0.05 eV on a centre and 1 point on a share nine times in ten, but another choice of orbitals often changes a share by 10 to 60% of itself, and typically moves a centre by 0.1 eV, or by 0.3 for an early metal's d and 0.7 for a metal's p."}, "notes": ["Our DFT code projects the states on free atoms' orbitals, made orthogonal by Löwdin's method, and our own script averages over energy, so counts and shares are approximate.", "A shell's centre is the mean energy of the middle 80% of its filled states, over all its element's atoms, and its marks are the means around their 10% and 90% points. Its count includes its share of the bonds, so a formally empty shell has one too.", "Energies are from the Fermi level, and states are counted down to −12 eV, or −17 for S 3p. A shell may have gaps between its marks, so its centre is a mean and needn't be a level. Weight in a distant band can pull a mark far out, and the centre too.", "Densities of states are of both spins, and are converged to about 5%, except beside narrow peaks and in dips. Those at the Fermi level are averaged over about 0.1 eV, so beside a steep edge they take in its tail.", "The rest of the states lies in shells that aren't named, such as most elements' outer s, or in no orbital, as between the atoms. Most metals' empty p shells aren't projected on, so their neighbours' counts and shares take in part of that weight.", "The remaining notes are on the crystal's structure and ground state.", "Without a U, r²SCAN can turn an insulating sulfide or selenide with moments into a metal, as r²SCAN did GaV₄S₈ in our tests, though most such metals had no gap in HSE06 either."], "caution": "The crystal's structure or ground state is in some doubt; see the notes after the results.", "values": {"filled_shells": {"Ni 3d": {"electrons_per_atom": 8.6, "centre_eV": -2.46, "lower_mark_eV": -4.8, "upper_mark_eV": -0.9}, "Rh 4d": {"electrons_per_atom": 7.8, "centre_eV": -3.1, "lower_mark_eV": -6.0, "upper_mark_eV": -1.0}, "S 3p": {"electrons_per_atom": 4.5, "centre_eV": -4.34, "lower_mark_eV": -6.5, "upper_mark_eV": -1.2}}, "states_at_the_fermi_level_per_eV_per_atom": 0.51, "mean_states_per_eV_per_atom_in_ranges_from_the_fermi_level": {"−1.5 to 0 eV": 0.73, "−0.3 to 0 eV": 0.54, "0 to 0.3 eV": 0.41, "0 to 1.5 eV": 0.49}, "shares_at_the_fermi_level_percent": {"S 3p": 48, "Ni 3d": 35, "Rh 4d": 12, "the rest": 5}, "states_at_the_fermi_level_per_eV_per_atom_of_its_element": {"Ni 3d": 0.62, "Rh 4d": 0.44, "S 3p": 0.42}}, "structure": {"cell": {"a": 6.721, "b": 6.784, "c": 9.537}, "sites": [["Ni", "4c", 0.25, 0.25, 0.25], ["Ni", "4e", 0, 0.25, 0.6252], ["Rh", "4a", 0, 0, 0], ["S", "8h", 0, 0.0159, 0.2471], ["S", "8i", 0.2404, 0.25, 0.0108]], "relaxed_in": "r²SCAN", "starting_structure": "a calculated one from the Materials Project"}, "ground_state": {"method": "r²SCAN", "program": "our DFT code", "energy_above_hull_meV_per_atom": 0, "magnetic_order": "ferrimagnetic", "kind_of_order_is_decided_in_this_method": false}, "notes_on_the_results": {"notes": ["Within 1.5 eV of the Fermi level the density of states, per eV and atom and averaged over about 0.1 eV, is highest (1.01) at the lower end of that range. Within 1.5 eV of the Fermi level it is lowest (0.32) at the upper end of that range.", "The remaining notes are on the crystal's structure and ground state.", "DFT often gives a metal weak moments that the real one lacks, so this one's may not be real."]}, "run_times": {"this_property": ["Our DFT code, r²SCAN single point with density of states (14 atoms, 7×7×7 k-mesh, 12×12×12 k-mesh for the density of states, spin-polarised): 1.8 min on 16 vCPUs (AMD EPYC)."]}}